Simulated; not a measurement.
{"formula": "MgFe(CO3)2", "space_group": "P-1", "property": "relaxed structure and formation energy", "method": {"name": "r²SCAN+U (U = 2.5 eV on Fe)", "program": "dft", "known_error": "On oxides and halides with a U in our tests, it missed measured formation enthalpies by 0.03 eV per atom and volumes by 1% on average. Its competing phases and elements may have used any of our builds. Put on one zero, their energies agreed within 0.13 meV per atom in nine of ten, but about one magnetic run in fifty ended in another state."}, "notes": ["A learned potential took the relaxation's first steps, and DFT finished it. No distortion of lower symmetry was looked for, except any that an order of spins or orbitals brings, so the crystal may be unstable against one.", "The hull is built from a list of measured and predicted phases of these elements, in the same method. Most of those were relaxed by a learned potential and then loosely by DFT, which in a few left the potential's cell as it was.", "The energies of the metals with a U, and of O₂, F₂ and Cl₂, each have a shift that is fitted to measured formation enthalpies.", "A label such as O1 counts that element's sites, in the structure's order.", "The crystal's structure is within 0.1 Å of space group R-3.", "Our list of phases has no other structure of this formula, so none was compared.", "The relaxed crystal is itself among the listed phases, one from the Materials Project.", "Its gap is called direct or indirect in the zone of the magnetic cell, which is twice as large as the crystal's primitive cell and folds its bands.", "In our tests on oxides, the gap in r²SCAN with a U missed measured ones by 0.5 eV on average, and was about as often too wide as too narrow.", "r²SCAN+U can choose the wrong magnetic order, or give one to a crystal that really has none.", "With a U, an order of the d orbitals can distort a crystal far more than it really does."], "caution": "Some of these results are doubtful; see the notes after them.", "values": {"formation_energy_eV_per_atom": -1.955, "energy_above_hull_meV_per_atom": 0, "band_gap_eV": 3.35, "gap_is_direct": true, "least_direct_gap_eV": 3.35, "density_g_per_cm3": 3.49, "volume_Å3_per_atom": 9.53, "magnetic_order": "antiferromagnetic", "kind_of_order_is_decided_in_this_method": false, "net_moment_μB_per_formula_unit": 0.0, "dimensions_of_bonding": 3, "is_polar": false, "nearest_neighbours_Å": {"C–O": 1.28, "Mg–O": 2.08, "Fe–O": 2.13}, "neighbours": {"Mg": "6 O (2 at 2.08, 2 at 2.09 and 2 at 2.10 Å) [MgO₆ octahedron]", "Fe": "6 O (2 at 2.13 and 4 at 2.17 Å) [FeO₆ octahedron]", "C": "3 O (2 at 1.28 and 1 at 1.29 Å)", "O1": "1 C at 1.28 Å, 1 Mg at 2.09 Å and 1 Fe at 2.17 Å", "O2": "1 C at 1.29 Å, 1 Mg at 2.10 Å and 1 Fe at 2.13 Å", "O3": "1 C at 1.28 Å, 1 Mg at 2.08 Å and 1 Fe at 2.17 Å"}, "shortest_distances_of_other_pairs_Å": {"Mg–Fe": 3.67}, "lowest_mixture_of_other_formulas": [{"formula": "FeCO3", "space_group": "C2/c", "share_of_atoms": 0.5, "formation_energy_eV_per_atom": -1.61, "structure_is_from": "the Materials Project"}, {"formula": "MgCO3", "space_group": "R-3c", "share_of_atoms": 0.5, "formation_energy_eV_per_atom": -2.3, "structure_is_from": "the Materials Project"}], "energy_above_that_mixture_meV_per_atom": -1}, "measured": ["Measured on MgFe(CO3)2 (pistomesite, R-3c): density 3.42 g/cm³ (single crystal).", "Measured on MgFe(CO3)2 (pistomesite, R-3c): density 3.5 g/cm³."], "structure": {"cell": {"a": 4.648, "b": 4.678, "c": 5.712, "alpha": 90.54, "beta": 113.68, "gamma": 119.73}, "sites": [["Mg", "1a", 0, 0, 0], ["Fe", "1g", 0, 0.5, 0.5], ["C", "2i", 0.496, 0.7484, 0.2454], ["O", "2i", 0.2249, 0.2449, 0.7552], ["O", "2i", 0.2246, 0.4709, 0.2464], ["O", "2i", 0.4863, 0.0179, 0.2447]], "relaxed_in": "r²SCAN+U (U = 2.5 eV on Fe)", "before_relaxation": {"source": "a calculated one from the Materials Project", "space_group": "R-3", "cell": {"a": 4.728, "c": 15.417}, "sites": [["Mg", "3a", 0, 0, 0], ["Fe", "3b", 0, 0, 0.5], ["C", "6c", 0, 0, 0.2514], ["O", "18f", 0.007, 0.278, 0.7485]]}}, "notes_on_the_results": {"notes": ["The lowest orders that were compared lie within 1 meV per magnetic atom of each other, so in this method the crystal would order only below about 10 K, if at all, unless other pairs of spins couple more strongly.", "The crystal's relaxation began in space group R-3 with 10 atoms in the primitive cell, and didn't keep that symmetry.", "Through its 6 O, Mg shares corners with 6 Fe and 6 C. Through its 6 O, Fe shares corners with 6 Mg and 6 C. Through its 3 O, C shares corners with 3 Mg and 3 Fe.", "The formation energy is relative to hcp Mg, Fe's fitted energy, graphite and O₂'s fitted energy.", "The magnetic order is undecided, since the lowest states are too close to rank with confidence.", "The gap depends on the order: in r²SCAN+U and on the same k-points, another state, with a net moment of 4.0 μB per formula unit, has a gap that is 0.20 eV narrower.", "Occupations of the d shells' natural orbitals, out of 1 for each spin, with U = 2.5 eV on Fe: Fe, majority 1.00 × 3, 0.99 × 2 and minority 0.99, 0.10, 0.08, 0.03, 0.02.", "The electrons with a U may settle in several states, and this is the lowest that a search found in this cell. The orbitals with a U have less symmetry than the starting structure, and the atoms were free to follow."]}, "run_times": {"relaxation_and_ground_state": ["r²SCAN+U single point (10 atoms, 100 k-points, spin-polarised): 11 s on 4 vCPUs (AMD EPYC).", "r²SCAN+U search for the lowest filling of the orbitals, 3 runs (spin-polarised, light settings): from 14 s (20 atoms, 18 k-points) to 55 s (10 atoms, 25 k-points) on 4 vCPUs (AMD EPYC), summing to 98 s.", "r²SCAN+U single point, 14 runs: from 8 s (10 atoms, 80 k-points, light settings) to 21 s (10 atoms, 100 k-points, spin-polarised) on 4 vCPUs (AMD EPYC), summing to 3.5 min.", "r²SCAN+U single point, 8 runs (20 atoms, spin-polarised): from 6 s (40 k-points, light settings) to 25 s (216 k-points) on 16 vCPUs (AMD EPYC), summing to 83 s.", "r²SCAN+U relaxation, 4 runs (10 atoms, spin-polarised): from 15 s (100 k-points, 7 steps) to 29 s (100 k-points, 8 steps) on 16 vCPUs (AMD EPYC), summing to 92 s.", "r²SCAN+U single point with band energies, 3 runs (20 atoms, 216 k-points, spin-polarised): from 23 s (bands at 30 k-points) to 30 s (bands at 197 k-points) on 16 vCPUs (AMD EPYC), summing to 77 s.", "Together these used 88 vCPU-minutes."]}}